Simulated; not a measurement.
{"formula": "ScZr5Ga3", "space_group": "P6_3/mcm", "property": "magnetic ground state among collinear orders", "method": {"name": "r²SCAN", "program": "dft", "known_error": "On metals with no moment on V to Ni or in an f shell in our tests, it told rightly whether a magnet has a net moment or is an antiferromagnet in 4 of 7, gave moments to 7 of 18 that have no magnetic order, and made weak magnets' moments several times too large. Its competing phases and elements may have used any of our builds. Put on one zero, their energies agreed within 0.13 meV per atom in nine of ten, but about one magnetic run in fifty ended in another state."}, "notes": ["The moments are spins alone, and a site's is that within a sphere whose radius is about 0.4 of its atom's shortest bond.", "A label such as Zr1 counts that element's sites, in the structure's order.", "The polarisation is averaged over about 0.1 eV.", "r²SCAN can give a metal moments that are too large, or that the real one lacks, and can choose the wrong order."], "caution": "Some of these results are doubtful; see the notes after them.", "values": {"magnetic_order": "ferromagnetic", "kind_of_order_is_decided_in_this_method": true, "net_moment_μB_per_formula_unit": 1.21, "magnetisation_T": 0.078, "site_moments_μB": {"Sc": 0.57, "Zr1": -0.07, "Zr2": 0.11}, "spin_polarisation_at_fermi_level_percent": 12, "list_of_orders": [{"order": "parallel spins", "energy_meV_per_magnetic_atom": 0}, {"order": "spins opposed in none of the Sc–Sc pairs at 2.93 Å and 1/3 at 8.42 Å", "energy_meV_per_magnetic_atom": 11.0}, {"order": "spins opposed in none of the Sc–Sc pairs at 2.93 Å and 2/3 at 8.42 Å", "energy_meV_per_magnetic_atom": 15.7}, {"order": "spins opposed in half of the Sc–Sc pairs at 2.93 Å and none at 8.42 Å (0.4 μB on Sc)", "energy_meV_per_magnetic_atom": 56}]}, "structure": {"cell": {"a": 8.417, "c": 5.869}, "sites": [["Sc", "2b", 0, 0, 0], ["Zr", "4d", "1/3", "2/3", 0], ["Zr", "6g", 0.3337, 0, 0.25], ["Ga", "6g", 0.6656, 0, 0.25]], "relaxed_in": "r²SCAN", "starting_structure": "a calculated one from the Alexandria database"}, "ground_state": {"method": "r²SCAN", "program": "dft", "energy_above_hull_meV_per_atom": 43}, "notes_on_the_results": {"notes": ["By their coarse meshes of k-points, the list's energies can be several meV off.", "This is the lowest state found from eight collinear starts. The list's distances and energies, per Sc, are from rougher runs with fewer k-points, on the structure relaxed from parallel spins. With the two compared states relaxed and with the full k-points, the best other state of short period (spins opposed in none of the pairs at 2.93 Å and 2/3 at 8.42 Å) lies 17.1 meV per Sc higher. An order that turns over less often, as with two layers up and two down, or unevenly, as with one spin in four, lies closer to parallel spins, at +12.4 meV per Sc with the full k-points, but isn't counted as the best other state. The list leaves out further states, from +67 up."]}}